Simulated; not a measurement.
{"formula": "V6NiRh5", "space_group": "Immm", "property": "electric field gradients and quadrupole couplings", "method": {"name": "r²SCAN", "program": "our DFT code", "known_error": "In our tests on 74 crystals, none a known magnet or with a U, 83 quadrupole couplings lay typically 10% from the measured ones, but small ones can be far off, and in four salts with nearly degenerate d orbitals Fe's Mössbauer splittings were mostly 1.6 to 3 times too large."}, "notes": ["The gradients are for atoms at rest. Vzz is the tensor's principal value of largest size. A coupling is the size of eQVzz/h, for the isotope's tabulated quadrupole moment Q (Stone, IAEA, INDC(NDS)-0833, 2021). A site's number counts its element's sites in the structure's order.", "The gradient at Ni is less sure than the known error says. In our repeats of gradients over 0.3 × 10²¹ V/m² that passed our other checks, our DFT code's and VASP's sizes differed by over a quarter at 17 of 48 sites of Ni and 12 of 44 of Ir, against 4% of all others.", "The gradients are those of the magnetic state, whose order, uneven filling of the orbitals or slight distortion can give a site a gradient or an asymmetry that the structure's symmetry forbids. Where it makes a site's atoms differ, the largest is given. An NQR line leaves out the hyperfine field of that order, which would split it.", "The remaining notes are on the crystal's structure and ground state.", "r²SCAN can give a metal moments that are too large, or that the real one lacks, and can choose the wrong order."], "caution": "Some of these results are doubtful; see the notes after them.", "structure": {"cell": {"a": 3.8, "b": 7.274, "c": 11.476}, "sites": [["V", "4g", 0, 0.2469, 0], ["V", "8l", 0, 0.2512, 0.338], ["Ni", "2b", 0, 0.5, 0.5], ["Rh", "2c", 0.5, 0.5, 0], ["Rh", "4i", 0, 0, 0.1601], ["Rh", "4j", 0.5, 0, 0.3305]], "relaxed_in": "r²SCAN", "starting_structure": "a calculated one from the Alexandria database"}, "values": {"sites": {"V1": {"Vzz_1e21_V_per_m2": 1.35, "asymmetry": 0.02, "Vzz_axis": "along b", "isotope": "51V", "quadrupole_coupling_size_MHz": 1.69, "highest_NQR_line_MHz": 0.363}, "V2": {"Vzz_1e21_V_per_m2": 0.8, "asymmetry": 1.0, "isotope": "51V", "quadrupole_coupling_size_MHz": 1.0, "highest_NQR_line_MHz": 0.192}, "Ni": {"Vzz_1e21_V_per_m2": 0.42, "asymmetry": 0.15, "isotope": "61Ni", "quadrupole_coupling_size_MHz": 1.65, "highest_NQR_line_MHz": 0.83}, "Rh1": {"Vzz_1e21_V_per_m2": 4.2, "asymmetry": 0.09}, "Rh2": {"Vzz_1e21_V_per_m2": 3.32, "asymmetry": 0.09}, "Rh3": {"Vzz_1e21_V_per_m2": 4.39, "asymmetry": 0.09}}}, "ground_state": {"method": "r²SCAN", "program": "our DFT code", "energy_above_hull_meV_per_atom": 35, "magnetic_order": "antiferromagnetic", "kind_of_order_is_decided_in_this_method": false}, "notes_on_the_results": {"notes": ["By Löwdin's projections, V1's d orbitals hold 3.91 electrons, and dxy + dx²−y² − (dxz + dyz)/2 − dz² is +0.22, with z along the axis of Vzz; V2's d orbitals hold 3.85 electrons, and dxy + dx²−y² − (dxz + dyz)/2 − dz² is +0.07, with z along the axis of Vzz. These counts move charge from anions to cations, so they compare only between sites with like neighbours, and to about 0.03 electron. A positive imbalance makes Vzz more positive, but uneven p orbitals, which aren't counted, often outweigh it.", "At Ni, Rh1, Rh2 and Rh3, a coarser mesh of k-points may change the gradient by up to a quarter, or by 0.04 × 10²¹ V/m² where it is small.", "Where the asymmetry is near 1, Vzz's sign and axis say little.", "The remaining notes are on the crystal's structure and ground state.", "The magnetic order is undecided, since the lowest states are too close to rank with confidence.", "In its magnetic order, a distortion shifts atoms by up to 0.02 Å, which is averaged out in the structure that is given."]}, "run_times": {"this_property": ["Our DFT code, r²SCAN single point with electric field gradients, 2 runs (24 atoms, spin-polarised): 99 s (294 k-points) and 4.5 min (648 k-points) on 16 vCPUs (AMD EPYC).", "Our DFT code, r²SCAN single point (24 atoms, 360 k-points, spin-polarised): 3.6 min on 16 vCPUs (AMD EPYC).", "Together these used 2.6 vCPU-hours."]}}